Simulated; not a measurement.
{"formula": "Cs3LiTi7O16", "space_group": "P1", "property": "point defect", "of": {"defect": "N on O's site", "site": ["O", "1a", 0.4502, 0.3349, 0.5756]}, "method": {"name": "r²SCAN supercell at one k-point, searched from several starting structures in PBEsol, relaxed in VASP, given its energies by single points in our DFT code, corrected for its size, and set against HSE06's band edges", "program": "VASP 6.6.1 for the supercells' structures, with our DFT code for their energies, our DFT code for the band edges and the permittivity, and pydefect 0.10.1 for the correction", "known_error": "Twenty-four acceptors' levels were 0.26 eV from measured ones on average, and mostly too deep; formation energies were 0.5 eV off for Schottky and Frenkel pairs, nearly all in halides, and a like calculation of neutral oxygen vacancies was 0.8 eV off. All those tests but the oxygen vacancies' had VASP's energies for the supercells, and not our DFT code's. The cells weren't relaxed again in our DFT code, which would usually change the energies only slightly. A capture's relaxation and emission peak are more sensitive to that."}, "notes": ["Charges from +3 to −1 were calculated, in a supercell of 81 atoms whose images lie 10.3 Å apart. There, at one mean-value k-point, away from Γ, VASP relaxed 22 defect structures with PBEsol, and then, with r²SCAN, the best at each charge that the defect held. A relaxation stops, often at its first step in the second functional, once it is predicted to gain under 4 meV more in the first or 8 meV in the second, and that gain is counted. One that runs out of steps may have up to 50 meV left. The size correction (after Kumagai and Oba) uses a static permittivity of 9 to 55 by axis. Of three sites it is on the one that is lowest at a charge of −1, by 0.21 and 1.22 eV in PBEsol. Its other charges were started only there, and on another site its levels may differ. Of the 16 sites that O has, only three were calculated.", "No charge more positive than +3 was calculated, though it may reach one, so a level may be missing, and the formation energy too high. Only the nearest neighbours are listed, so longer bonds may be left out. In such a compound of Ti, HSE06's gap may be too wide as well as too narrow, and the levels' depths err with it. The edges' error also passes into the formation energies of charged states, and of those with a shallow or localised carrier.", "The remaining notes are on the crystal's structure and ground state.", "In a wide-gap oxide of Ti, V, Nb, Ta, Mo or W, the gap in r²SCAN is typically 0 to 15% below the measured edge of absorption, by our tests."], "caution": "The crystal's structure or ground state is in some doubt; see the notes after the results.", "structure": {"cell": {"a": 7.06, "b": 7.089, "c": 8.819, "alpha": 103.73, "beta": 89.93, "gamma": 114.7}, "sites": [["Cs", "1a", 0, 0, 0], ["Cs", "1a", 0.311, 0.6888, 1.0077], ["Cs", "1a", 0.6946, 0.318, 1.0157], ["Li", "1a", 0.0445, 0.6405, 0.3747], ["Ti", "1a", -0.0431, 0.3567, 0.6179], ["Ti", "1a", 0.2035, 0.0981, 0.6194], ["Ti", "1a", 0.285, 0.3971, 0.3735], ["Ti", "1a", 0.449, 0.8498, 0.6183], ["Ti", "1a", 0.5464, 0.145, 0.3906], ["Ti", "1a", 0.7107, 0.6037, 0.6191], ["Ti", "1a", 0.803, 0.8811, 0.3741], ["O", "1a", 0.0545, 0.1639, 0.4429], ["O", "1a", 0.1521, 0.4391, 0.2325], ["O", "1a", 0.0967, 0.272, 0.752], ["O", "1a", 0.2063, 0.5736, 0.5653], ["O", "1a", 0.3134, 0.9241, 0.4522], ["O", "1a", 0.3347, 1.0096, 0.7559], ["O", "1a", 0.3989, 0.2137, 0.2563], ["O", "1a", 0.4502, 0.3349, 0.5756], ["O", "1a", 0.5532, 0.6628, 0.4389], ["O", "1a", 0.6023, 0.7772, 0.7509], ["O", "1a", 0.6567, 0.9834, 0.2566], ["O", "1a", 0.6967, 0.0887, 0.5751], ["O", "1a", 0.7976, 0.4111, 0.4523], ["O", "1a", 0.8911, 0.7357, 0.233], ["O", "1a", 0.8667, 0.5418, 0.7556], ["O", "1a", 0.9388, 0.8413, 0.565]], "relaxed_in": "r²SCAN", "starting_structure": "a guess, made by putting other elements into another crystal's structure, and relaxing or resizing it with learned potentials"}, "values": {"host_band_gap_eV": 4.56, "stable_charges": null, "transition_levels": [{"charges": "+3/+2", "above_valence_band_eV": null, "below_conduction_band_eV": null}, {"charges": "+2/-1", "above_valence_band_eV": null, "below_conduction_band_eV": null}], "formation_energy_with_fermi_level_at_valence_band_top_eV": {"+3": null, "+2": null, "+1": null, "0": 2.54, "-1": 4.18}, "formation_energy_with_fermi_level_in_mid_gap_eV": 1.9, "growth_for_these_energies": {"favours_the_defect": "most", "chemical_potentials_from_elements_at_0_K_eV": {"N": -1.03, "O": -3.7}, "in_equilibrium_with": ["N₂ gas at 1000 K and 1 bar", "solid Li₂TiO₃ from the Materials Project", "solid TiN from the Materials Project", "solid Cs₂Ti₂O₅ (structure by analogy)"]}, "unpaired_electrons": {"+3": null, "+2": null, "-1": 0}, "capture_of_a_carrier": {"charge_before": 0, "captures": "electron", "zero_phonon_line_eV": 2.92, "relaxation_energy_eV": 1.22, "mean_phonon_energy_meV": 64, "huang_rhys_factor": 19.1, "classical_barrier_to_nonradiative_capture_eV": 0.59, "emission_peak_if_radiative_eV": 1.7, "emission_width_at_300_K_eV": 0.72}}, "ground_state": {"method": "r²SCAN", "program": "our DFT code", "energy_above_hull_meV_per_atom": 0, "magnetic_order": "none"}, "notes_on_the_results": {"notes": ["Aligned by the mean electrostatic potential, HSE06's valence-band top lies 0.68 eV below r²SCAN's, and its conduction-band bottom 0.56 eV above r²SCAN's, whose gap is 3.32 eV with the supercell's settings. Unless it is said below, a deep level stays put while those edges move, so its depth changes by that edge's shift.", "The formation energies and levels are from single points in our DFT code with r²SCAN, at the same k-point, on the structures that VASP relaxed: the perfect cell's and the defect's at charges of +3, +2, +1, 0 and −1, and also as the trapped hole distorts it. The elements' energies are our DFT code's too, as the chemical potentials are. The structures, the spins, the orbitals that decide which states count and the relaxation that follows a capture are VASP's. So are r²SCAN's own gap and band edges above, and the energy by which the perfect crystal traps a carrier, which therefore compares only roughly with the energies here.", "A charge between +2 and −1 may be stable too.", "At a charge of −1, it has 4 Ti at 1.89 to 2.33 Å, where O had 4 Ti at 1.97 to 2.35 Å. At a charge of +2, with one unpaired electron and 59% of the atoms' spin on one N, it has 1 O at 1.37 Å and 1 Ti at 2.36 Å, where O had 4 Ti at 1.97 to 2.35 Å (of which 3 Ti are now 2.21 to 3.18 Å away), and lies 0.9 Å off the site, and one O atom has moved 0.9 Å towards the defect's site. At a charge of +3, it has 2 O at 1.46 Å, where O had 4 Ti at 1.97 to 2.35 Å (of which 4 Ti are now 2.23 to 3.67 Å away), and lies 1.4 Å off the site.", "At a charge of 0 the defect can capture an electron from the conduction-band bottom, which frees 2.92 eV. The atoms then move, by 2.2 amu^½ Å in mass-weighted distance, and give 1.22 eV to phonons, so the emission peaks at 1.70 eV. Of that relaxation, 0.37 eV is the correction for the cell's size, mostly for the ions' polarisation beyond it. The motion and its forces are only those within the cell. By the forces that set off that motion, the phonons' mean energy is 64 meV, and so the Huang–Rhys factor is 19. That makes the band 0.66 eV wide at half its height in the cold, and 0.72 eV at 300 K. The two states' parabolas cross 0.59 eV up, which is the classical barrier to capture without light. Any error in HSE06's gap passes into these energies. This capture is at the level (0/−1), 1.64 eV above the valence-band top and 2.92 eV below the conduction-band bottom. That isn't among the levels above, since the state at a charge of 0 didn't come out stable. In that state, with one unpaired electron and 61% of the atoms' spin on one N, it has 4 Ti at 1.99 to 2.40 Å, where O had 4 Ti at 1.97 to 2.35 Å. Stiff modes rule the phonons' mean energy, so the Huang–Rhys factor is a lower bound. The electron is taken from its band's edge, though by this method it first traps itself in this crystal, by 0.56 eV, which would lower the zero-phonon line by as much. In our tests in GaN, this method's emission peaks were 0.15 to 0.9 eV too low.", "N₂ and O₂ are taken as no richer than at 1000 K and 1 bar, and all else is at 0 K. With the Fermi level near enough to the valence-band top, or less than 0.38 eV below the conduction-band bottom, its energy is below zero, so it would form until it had pushed the Fermi level back.", "With two or more holes, this defect may have a lower structure than the search found, since the atoms around it can then bond or move in more ways than were tried. So the values that this is likeliest to change aren't given, and the others are for the structures that were found.", "The remaining notes are on the crystal's structure and ground state.", "The crystal's relaxation moved far from the starting structure."]}, "run_times": {"this_property": ["Our DFT code, r²SCAN single point (27 atoms, 24 k-points): 28 s on 4 vCPUs (Intel Xeon).", "Our DFT code, HSE06 single point with band energies (27 atoms, 18 k-points, bands at 4 k-points): 3.1 min on 16 vCPUs (Intel Xeon).", "Our DFT code, r²SCAN single point with band energies (27 atoms, 48 k-points, bands at 4 k-points): 10 s on 16 vCPUs (AMD EPYC).", "Our DFT code, r²SCAN DFPT Γ-point phonons, permittivity and Born charges with their ground state (27 atoms, 24 k-points, further k-points of its own for the field's response): 76 s on 16 vCPUs (AMD EPYC).", "pydefect, finite-size charge corrections, 33 runs: 2 to 4 s each on 4 vCPUs, summing to 94 s.", "Our DFT code, r²SCAN single point, 7 runs (81 atoms, 1 k-point): from 51 s (charged cell) to 2.2 min (spin-polarised, charged cell) on 4 vCPUs (Intel Xeon), summing to 9.0 min.", "Our DFT code, r²SCAN single point with band energies (27 atoms, 48 k-points, bands at 13 k-points): 56 s on 4 vCPUs (Intel Xeon).", "Its runs, timed or not, include those on the perfect crystal, and any on an element, but not those behind its hull of competing phases."]}}